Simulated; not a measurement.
{"formula": "C14H14CuN8O12", "space_group": "P-1", "property": "refractive index and optical absorption", "method": {"name": "r²SCAN+rVV10 by independent particles, moved to HSE06's gap, without excitons, local fields, phonons or spin–orbit coupling", "program": "dft", "known_error": "We have no test on magnets, and in our tests on 54 other crystals with direct gaps over 1.2 eV, it missed the refractive index measured below the gap by 3% on average."}, "notes": ["In a magnet one shift for all transitions is crude, and those within an ion's own shell, which colour many such crystals, are missing. Local fields, which are strong in a molecule or a molecular ion, would lower the index most along its bonds, and can halve the birefringence, though they hardly changed a carbonate's.", "The onsets share the error of HSE06's gap. In our tests on nine magnetic oxides of copper, HSE06's gap was always wider than the measured one, by 1.4 eV on average.", "Coordinates of k are in the reciprocal axes of the conventional cell.", "The remaining notes are on the crystal's structure and ground state.", "Without a U, the gap in r²SCAN+rVV10 of a compound with moments on an open d shell can be several times too narrow.", "r²SCAN+rVV10 can choose the wrong magnetic order, or give one to a crystal that really has none."], "caution": "The crystal's structure or ground state is in some doubt; see the notes after the results.", "structure": {"cell": {"a": 6.998, "b": 7.925, "c": 8.911, "alpha": 71.21, "beta": 80.53, "gamma": 86.91}, "sites": [["Cu", "1a", 0, 0, 0], ["C", "2i", 0.1667, 0.7489, 0.8427], ["C", "2i", 0.1646, 0.18, 0.5606], ["C", "2i", 0.1758, 0.0036, 0.655], ["C", "2i", 0.2332, 0.2159, 0.3975], ["C", "2i", 0.2539, 0.8736, 0.5841], ["C", "2i", 0.3119, 0.0876, 0.327], ["C", "2i", 0.324, 0.9126, 0.4216], ["O", "2i", 0.1424, 0.5099, 0.352], ["O", "2i", 0.1601, 0.3001, 0.8782], ["O", "2i", 0.1832, 0.8511, 0.1366], ["O", "2i", 0.276, 0.4307, 0.1481], ["O", "2i", 0.4232, 0.1483, 0.9219], ["O", "2i", 0.4329, 0.3978, 0.7257], ["N", "2i", 0.1232, 0.919, 0.8186], ["N", "2i", 0.2171, 0.3967, 0.2922], ["N", "2i", 0.2434, 0.7154, 0.7064], ["N", "2i", 0.3389, 0.2825, 0.8425], ["H", "2i", 0.1069, 0.2854, 0.6074], ["H", "2i", 0.1456, 0.6457, 0.9576], ["H", "2i", 0.1562, 0.7263, 0.2001], ["H", "2i", 0.298, 0.593, 0.7009], ["H", "2i", 0.3243, 0.8611, 0.1022], ["H", "2i", 0.3593, 0.1268, 0.1987], ["H", "2i", 0.383, 0.8094, 0.3719]], "relaxed_in": "r²SCAN+rVV10", "starting_structure": "a measured one from the Crystallography Open Database"}, "values": {"refractive_index_at_long_wavelengths": 1.8, "electronic_permittivity": 3.23, "refractive_index_at_589_nm": 1.85, "refractive_index_at_589_nm_by_polarisation": {"at 26° from a": 1.54, "at 46° from c": 1.88, "at 51° from b": 2.09}, "birefringence_at_long_wavelengths": 0.481, "birefringence_at_589_nm": 0.551, "abbe_number": 20, "onset_of_direct_absorption_at_1_per_μm_eV": 3.84, "onset_above_band_gap_eV": 0.47, "onset_of_direct_absorption_at_10_per_μm_eV": 4.28, "direct_absorption_at_589_nm_per_μm": 0, "efficiency_of_an_ideal_solar_cell_0.5_μm_thick_by_direct_absorption_percent": 0.3}, "ground_state": {"method": "r²SCAN+rVV10", "program": "dft", "energy_above_hull_meV_per_atom": 437, "magnetic_order": "ferromagnetic", "kind_of_order_is_decided_in_this_method": false}, "notes_on_the_results": {"notes": ["Every transition is moved up by 1.53 eV, which makes the least direct gap 3.43 eV, as in HSE06. The band gap in HSE06 is 3.37 eV, and without phonons nothing is absorbed between the two.", "The transition across r²SCAN+rVV10's least direct gap, at a point near k = (−0.4, 0.33, 0.06), is forbidden or nearly so: its Kane energy 2|p|²/m is under 0.01 eV. The first transition at that point whose mean Kane energy is 1 eV or more lies 1.33 eV higher.", "Direct absorption that is under 1 per μm, but can still matter in a thick piece, begins at the least direct gap of 3.43 eV.", "Some polarisation reaches 1 per μm at 3.72 eV, and at 4.09 eV all of them do, a spread of 0.37 eV. The first polarisation lies at 39° from a and the last at 36° from c, 41° apart. In between, the strongest absorption falls back to 1.1 per μm, at 3.82 eV.", "Up to 10 eV, the mean ε₂, smoothed by 0.1 eV, has peaks of 3.9 at 4.9 eV, 4.9 at 6.3 eV and 4.3 at 7.4 eV.", "The remaining notes are on the crystal's structure and ground state.", "Its volume ends 7% smaller than in the measured structure from which it began. The calculation leaves out thermal and zero-point expansion.", "The magnetic order is undecided, since the lowest states are too close to rank with confidence."]}, "run_times": {"this_property": ["HSE06 single point with band energies (49 atoms, 18 k-points, bands at 8 k-points, spin-polarised): 72 s on 16 vCPUs (AMD EPYC).", "r²SCAN+rVV10 single point with independent-particle optics (49 atoms, 96 k-points, 48-point k-mesh for the optics, 216 bands, k·p interpolation between the k-points, spin-polarised): 1.9 min on 16 vCPUs (AMD EPYC).", "r²SCAN+rVV10 single point with independent-particle optics (49 atoms, 96 k-points, 1 k-point for the optics, 63 empty bands, spin-polarised): 4.3 min on 16 vCPUs (Intel Xeon).", "Together these used 2.0 vCPU-hours."]}}